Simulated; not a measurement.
{"formula": "Si2TeSe3", "space_group": "Cm", "property": "barrier to an ion's migration", "of": {"ion": "Se", "charge": -2, "mechanism": "interstitial", "path": "the easiest"}, "method": {"name": "a search for hops in the learned potential PET-MAD, which gave no path to be calculated in r²SCAN+rVV10", "program": "UPET 0.3.1 and ASE 3.30", "known_error": "For insulators' own interstitials we have compared only four barriers with measurements, and plain r²SCAN was 0.2 to 0.4 eV too low for F in three fluorites, and 0.06 for Ag in AgBr."}, "notes": ["Within one search, any second potential only recalculates the energies, with no atom moved, and its figures aren't given here.", "The values leave out spin–orbit coupling.", "The remaining notes are on the crystal's structure and ground state.", "The gap in r²SCAN+rVV10 is typically 20 to 30% too narrow, by our tests."], "structure": {"cell": {"a": 11.356, "b": 5.985, "c": 6.254, "beta": 122.02}, "sites": [["Si", "4b", 0, 0.2455, 0], ["Te", "2a", 0.3642, 0, 0.6309], ["Se", "2a", 0.1269, 0, 0.9208], ["Se", "2a", 0.6197, 0, 0.3191], ["Se", "2a", 0.88, 0, 0.0957]], "relaxed_in": "r²SCAN+rVV10", "starting_structure": "a calculated one from the Open Quantum Materials Database"}, "values": {"barrier_eV": null}, "ground_state": {"method": "r²SCAN+rVV10", "program": "dft", "energy_above_hull_meV_per_atom": 31, "magnetic_order": "none"}, "notes_on_the_results": {"notes": ["No barrier is given, since in the learned potential PET-MAD the atoms round the interstitial rearrange too far for it to be followed from site to site, which can be a sign that the crystal itself is unstable. That rests on structures that the potential relaxed and DFT didn't."]}, "run_times": {"this_property": ["The learned potential PET-MAD, relaxations and nudged elastic bands for an interstitial's hops, unfinished (49 atoms): 51 s on 16 vCPUs (AMD EPYC)."]}}